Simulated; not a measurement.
{"formula": "W3Ru3Ir2", "space_group": "Pmmm", "property": "relaxed structure and formation energy", "method": {"name": "r²SCAN", "program": "dft", "known_error": "On alloys and other crystals with few anions or none in our tests, it missed measured formation enthalpies by 0.05 eV per atom and volumes by 1.5% on average. Its competing phases and elements may have used any of our builds. Put on one zero, their energies agreed within 0.13 meV per atom in nine of ten, but about one magnetic run in fifty ended in another state."}, "notes": ["A learned potential took the relaxation's first steps, and DFT finished it. No distortion of lower symmetry was looked for, except any that an order of spins or orbitals brings, so the crystal may be unstable against one.", "The values with spin–orbit coupling rest on a further run, with no atom moved. All the others leave it out.", "The hull is built from a list of measured and predicted phases of these elements, in the same method. Most of those were relaxed by a learned potential and then loosely by DFT, which in a few left the potential's cell as it was.", "In our tests the cohesive energies of 22 transition metals missed by 0.4 eV per atom on average, and a compound carries its elements' errors in proportion.", "The states at the Fermi level are averaged over about 0.1 eV.", "A label such as W1 counts that element's sites, in the structure's order.", "The formation energy is relative to bcc W, hcp Ru and fcc Ir.", "Our list of phases has no other structure of this formula, so none was compared."], "values": {"formation_energy_eV_per_atom": -0.141, "energy_above_hull_meV_per_atom": 81, "cohesive_energy_eV_per_atom": 7.27, "band_gap_eV": 0.0, "states_at_fermi_level_per_eV_per_atom": 0.64, "unenhanced_sommerfeld_coefficient_mJ_per_K2_per_mol_of_atoms": 1.51, "density_g_per_cm3": 17.73, "volume_Å3_per_atom": 14.5, "magnetic_order": "none", "formation_energy_with_spin_orbit_eV_per_atom": -0.137, "band_gap_with_spin_orbit_eV": 0.0, "states_at_fermi_level_with_spin_orbit_per_eV_per_atom": 0.65, "dimensions_of_bonding": 3, "is_polar": false, "nearest_neighbours_Å": {"W–Ru": 2.7, "Ru–Ir": 2.72}, "neighbours": {"W1": "4 Ru at 2.73 Å, 4 Ir at 2.75 Å and 4 W at 2.78 Å [cuboctahedron]", "W2": "6 Ru (2 at 2.70, 2 at 2.71 and 2 at 2.77 Å), 4 Ir at 2.73 Å and 2 W at 2.78 Å [cuboctahedron]", "Ru1": "4 W at 2.71 Å, 4 Ir at 2.72 Å and 4 Ru at 2.73 Å [cuboctahedron]", "Ru2": "8 W (4 at 2.73 and 4 at 2.77 Å) and 4 Ir at 2.76 Å [cuboctahedron]", "Ru3": "4 W at 2.70 Å, 4 Ir at 2.73 Å and 4 Ru at 2.73 Å [cuboctahedron]", "Ir": "6 Ru (2 at 2.72, 2 at 2.73 and 2 at 2.76 Å) and 6 W (4 at 2.73 and 2 at 2.75 Å) [cuboctahedron]"}, "shortest_distances_of_other_pairs_Å": {"Ir–Ir": 3.84}, "lowest_mixture_of_other_formulas": [{"formula": "WRu2Ir", "space_group": "Cmcm", "share_of_atoms": 0.5, "formation_energy_eV_per_atom": -0.241, "structure_is_by_analogy": true}, {"formula": "W2Ru3Ir3", "space_group": "Pm", "share_of_atoms": 0.333, "formation_energy_eV_per_atom": -0.305, "structure_is_from": "OQMD"}, {"formula": "W", "share_of_atoms": 0.167}], "energy_above_that_mixture_meV_per_atom": 81}, "structure": {"cell": {"a": 3.847, "b": 3.88, "c": 7.773}, "sites": [["W", "1a", 0, 0, 0], ["W", "2r", 0, 0.5, 0.2562], ["Ru", "1c", 0, 0, 0.5], ["Ru", "1f", 0.5, 0.5, 0], ["Ru", "1h", 0.5, 0.5, 0.5], ["Ir", "2s", 0.5, 0, 0.2533]], "relaxed_in": "r²SCAN", "before_relaxation": {"source": "a calculated one from the Alexandria database", "space_group": "Pmmm", "cell": {"a": 3.868, "b": 3.911, "c": 7.842}, "sites": [["W", "1a", 0, 0, 0], ["W", "2r", 0, 0.5, 0.2557], ["Ru", "1c", 0, 0, 0.5], ["Ru", "1f", 0.5, 0.5, 0], ["Ru", "1h", 0.5, 0.5, 0.5], ["Ir", "2s", 0.5, 0, 0.2529]]}}, "notes_on_the_results": {"notes": ["No lower state came from starting with parallel or opposed spins."]}, "run_times": {"relaxation_and_ground_state": ["The learned potential PET-MAD, first guess at the structure, which DFT may not use (8 atoms): 27 s on 4 vCPUs (AMD EPYC).", "r²SCAN single point, 18 runs (8 atoms): from 10 s (320 k-points, light settings) to 54 s (800 k-points) on 4 vCPUs (Intel Xeon), summing to 6.9 min.", "r²SCAN single point, 4 runs (16 atoms, spin-polarised, light settings): from 12 s (147 k-points) to 17 s (160 k-points) on 16 vCPUs, summing to 53 s.", "r²SCAN relaxation, 2 runs (8 atoms): 12 s (320 k-points, 5 steps) and 27 s (800 k-points, 4 steps) on 16 vCPUs (Intel Xeon).", "r²SCAN single point with band energies (8 atoms, 392 k-points, bands at 330 k-points): 7 s on 16 vCPUs (AMD EPYC).", "r²SCAN single point with density of states (8 atoms, 160 k-points, 1,280-point k-mesh for the density of states): 33 s on 4 vCPUs (Intel Xeon).", "r²SCAN+SOC single point with density of states (8 atoms, 160 k-points, 1,280-point k-mesh for the density of states): 51 s on 16 vCPUs (Intel Xeon).", "Together these used 72 vCPU-minutes."]}}